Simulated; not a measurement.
{"formula": "CaAg2ZrF8", "space_group": "I-4", "property": "surface energy and band edges", "of": {"face": "(1 0 1)", "terminations": ["half a plane of F, with Ag at 0.71 Å and F at 1.54 Å beneath it as cut", "half a plane of F, with F at 0.18 Å and Ag at 0.55 Å beneath it as cut"]}, "method": {"name": "r²SCAN on a slab", "program": "dft"}, "notes": ["The cut leaves half of one plane on each side, and a face that ends in a whole plane can have very different values.", "The cut breaks 7.5 Ag–F (2.29 to 2.30 Å), 4.5 Ca–F (2.36 to 2.43 Å) and 1.5 Zr–F (2.11 Å) bonds per nm², for the two new faces together.", "The slab's two sides differ, so its energy and stress are their means, and any pair of numbers is in the order of the terminations.", "The slab is bare and stoichiometric. A learned potential (PET-OMat) chose its cut.", "The remaining notes are on the crystal's structure and ground state.", "r²SCAN puts Cu's and Ag's filled d levels too high, so such a compound's gap is typically 1 to 2 eV too narrow, and can close."], "caution": "Some of these results are doubtful; see the notes after them.", "values": {"mean_surface_energy_J_per_m2": null, "ionisation_energy_eV": null, "electron_affinity_eV": null}, "structure": {"cell": {"a": 5.786, "c": 10.051}, "sites": [["Ag", "2a", 0, 0, 0], ["Ag", "2c", 0, 0.5, 0.25], ["Ca", "2b", 0, 0, 0.5], ["Zr", "2d", 0, 0.5, 0.75], ["F", "8g", 0.1566, 0.3341, 0.9172], ["F", "8g", 0.1869, 0.2121, 0.679]], "relaxed_in": "r²SCAN", "starting_structure": "a calculated one, made by putting other elements into a structure from the Materials Project or the Crystallography Open Database and relaxing it with the learned potential PET-OMat", "slab": {"atoms": 96, "thickness_A": 20.1, "surface_cell": {"a": 6.48, "b": 10.44, "gamma": 97.2}}}, "ground_state": {"method": "r²SCAN", "program": "dft", "energy_above_hull_meV_per_atom": 36, "magnetic_order": "none"}, "notes_on_the_results": {"notes": ["As cut, the slab has an electric field inside, from a polar cut or from charge that passes between its sides, and it wasn't relaxed. Another termination of this face needn't have one. Such a field tilts a slab's levels, and makes its energy depend on its thickness. So its figures are unreliable, and none is given as a value."], "on_the_method": {"known_error": "None applies, since it gives no value."}}, "run_times": {"this_property": ["The learned potential PET-OMat, first guess at the structure, which DFT may not use (12 atoms): 8 s on 4 vCPUs (Intel Xeon).", "The learned potential PET-OMat, screening and relaxations of candidate slabs, 5 runs (at most 128 atoms): from 1.9 min (1 face) to 8.2 min (12 faces) on 16 vCPUs, summing to 20 min.", "r²SCAN single point, 21 runs: from 6 s (48 atoms, 4 k-points, cell with vacuum) to 15 min (72 atoms, 60 k-points, cell with vacuum) on 16 vCPUs, summing to 58 min.", "r²SCAN single point, 6 runs: from 20 s (12 atoms, 96 k-points) to 53 s (24 atoms, 36 k-points) on 4 vCPUs (Intel Xeon), summing to 3.3 min.", "r²SCAN relaxation in a fixed cell, 4 runs (6 k-points, cell with vacuum): from 34 s (72 atoms, 8 steps) to 1.8 min (72 atoms, 10 steps) on 16 vCPUs, summing to 4.1 min.", "r²SCAN single point with band energies, 2 runs (72 atoms, cell with vacuum): 3.2 min (12 k-points, bands at 20 k-points) and 3.3 min (8 k-points, bands at 18 k-points) on 16 vCPUs (Intel Xeon).", "r²SCAN single point with band energies (12 atoms, 4×4×4 k-mesh, bands at 1 k-point): 16 s on 4 vCPUs (Intel Xeon).", "HSE06 single point with band energies (12 atoms, 4×4×4 k-mesh, bands at 1 k-point): 29 s on 16 vCPUs (AMD EPYC).", "HSE06 single point, 2 runs (48 atoms, cell with vacuum): 81 s (4 k-points) and 2.6 min (6 k-points) on 16 vCPUs (Intel Xeon).", "Together these used 25 vCPU-hours.", "These runs were for 7 cuts of its faces together."]}}